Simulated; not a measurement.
{"formula": "K2YCrSe4", "space_group": "P2/m", "property": "relaxed structure and formation energy", "method": {"name": "r²SCAN+rVV10", "program": "dft"}, "notes": ["A learned potential took the relaxation's first steps, and DFT finished it. No distortion of lower symmetry was looked for, except any that an order of spins or orbitals brings, so the crystal may be unstable against one.", "The hull is built from a list of measured and predicted phases of these elements, in the same method. Most of those were relaxed by a learned potential and then loosely by DFT, which in a few left the potential's cell as it was.", "In our tests the cohesive energies of 22 transition metals missed by 0.4 eV per atom on average, and a compound carries its elements' errors in proportion.", "A label such as K1 counts that element's sites, in the structure's order.", "Our list of phases has no other structure of this formula, so none was compared.", "Its gap is called direct or indirect in the zone of the magnetic cell, which is twice as large as the crystal's primitive cell and folds its bands.", "Without a U, the gap in r²SCAN+rVV10 of a compound with moments on an open d shell can be several times too narrow.", "r²SCAN+rVV10 can choose the wrong magnetic order, or give one to a crystal that really has none."], "values": {"formation_energy_eV_per_atom": -1.536, "energy_above_hull_meV_per_atom": 60, "cohesive_energy_eV_per_atom": 4.13, "band_gap_eV": 1.18, "gap_is_direct": false, "least_direct_gap_eV": 1.31, "density_g_per_cm3": 4.27, "volume_Å3_per_atom": 26.0, "magnetic_order": "antiferromagnetic", "kind_of_order_is_decided_in_this_method": true, "net_moment_μB_per_formula_unit": 0.0, "dimensions_of_bonding": 3, "is_polar": false, "nearest_neighbours_Å": {"Cr–Se": 2.64, "Y–Se": 2.83, "K–Se": 3.16}, "neighbours": {"K1": "6 Se (2 at 3.33 and 4 at 3.34 Å) [KSe₆ octahedron, angles 74 to 106°]", "K2": "6 Se (4 at 3.16 and 2 at 3.18 Å)", "Y": "6 Se (4 at 2.83 and 2 at 2.84 Å) [YSe₆ octahedron, angles 83 to 97°]", "Cr": "6 Se (2 at 2.64 and 4 at 2.65 Å) [CrSe₆ octahedron, angles 82 to 98°]", "Se1": "1 Cr at 2.64 Å, 2 Y at 2.83 Å and 3 K (2 at 3.16 and 1 at 3.33 Å)", "Se2": "2 Cr at 2.65 Å, 1 Y at 2.84 Å and 3 K (1 at 3.18 and 2 at 3.34 Å)"}, "shortest_distances_of_other_pairs_Å": {"K–K": 3.99, "Y–Cr": 3.99}, "lowest_mixture_of_other_formulas": [{"formula": "KCrSe2", "space_group": "R-3m", "share_of_atoms": 0.5, "formation_energy_eV_per_atom": -1.133, "structure_is_by_analogy": true}, {"formula": "KYSe2", "space_group": "R-3m", "share_of_atoms": 0.5, "formation_energy_eV_per_atom": -2.06, "structure_is_by_analogy": true}], "energy_above_that_mixture_meV_per_atom": 60}, "structure": {"cell": {"a": 6.91, "b": 4.006, "c": 7.867, "beta": 107.27}, "sites": [["K", "1a", 0, 0, 0], ["K", "1e", 0.5, 0.5, 0], ["Y", "1f", 0, 0.5, 0.5], ["Cr", "1g", 0.5, 0, 0.5], ["Se", "2m", 0.256, 0, 0.7021], ["Se", "2n", 0.2922, 0.5, 0.3107]], "relaxed_in": "r²SCAN+rVV10", "before_relaxation": {"source": "a calculated one from the Alexandria database", "space_group": "P2/m", "cell": {"a": 6.966, "b": 4.05, "c": 7.984, "beta": 107.25}, "sites": [["K", "1a", 0, 0, 0], ["K", "1e", 0.5, 0.5, 0], ["Y", "1f", 0, 0.5, 0.5], ["Cr", "1g", 0.5, 0, 0.5], ["Se", "2m", 0.2561, 0, 0.6998], ["Se", "2n", 0.2947, 0.5, 0.314]]}}, "notes_on_the_results": {"notes": ["Through its 6 Se, Y shares edges with 2 Y and 4 Cr. Through its 6 Se, Cr shares edges with 4 Y and 2 Cr. That count leaves out K.", "The formation energy is relative to bcc K, hcp Y (ferromagnetic in r²SCAN+rVV10, unlike the real metal; the moments lower that metal by about 40 meV per Y atom), antiferromagnetic bcc Cr and trigonal Se."], "on_the_method": {"known_error": "On compounds with a large volume per atom in our tests, it missed measured formation enthalpies by 0.06 eV per atom and volumes by 1.7% on average. Its competing phases and elements may have used any of our builds. Put on one zero, their energies agreed within 0.13 meV per atom in nine of ten, but about one magnetic run in fifty ended in another state."}}, "run_times": {"relaxation_and_ground_state": ["The learned potential PET-OMat, first guess at the structure, which DFT may not use (8 atoms): 7 s on 4 vCPUs (Intel Xeon).", "r²SCAN+rVV10 single point, 13 runs (spin-polarised): from 8 s (8 atoms, 36 k-points, light settings) to 36 s (16 atoms, 18 k-points, light settings) on 4 vCPUs (Intel Xeon), summing to 4.2 min.", "r²SCAN+rVV10 single point, 3 runs (spin-polarised): from 15 s (8 atoms, 200 k-points) to 30 s (16 atoms, 100 k-points) on 16 vCPUs (Intel Xeon), summing to 65 s.", "r²SCAN+rVV10 relaxation (8 atoms, 50 k-points, spin-polarised, 5 steps): 11 s on 16 vCPUs (Intel Xeon).", "r²SCAN+rVV10 single point with band energies, 3 runs (16 atoms, 100 k-points, spin-polarised): from 27 s (bands at 15 k-points) to 75 s (bands at 73 k-points) on 16 vCPUs (Intel Xeon), summing to 2.5 min.", "Together these used 77 vCPU-minutes."]}}